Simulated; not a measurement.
{"formula": "La5CoIn2", "space_group": "Pbam", "property": "relaxed structure and formation energy", "method": {"name": "r²SCAN", "program": "dft", "known_error": "On magnetic metals in our tests, it missed measured formation enthalpies by 0.08 eV per atom and volumes by 2% on average. Its competing phases and elements may have used any of our builds. Put on one zero, their energies agreed within 0.13 meV per atom in nine of ten, but about one magnetic run in fifty ended in another state."}, "notes": ["A learned potential took the relaxation's first steps, and DFT finished it. No distortion of lower symmetry was looked for, except any that an order of spins or orbitals brings, so the crystal may be unstable against one.", "The hull is built from a list of measured and predicted phases of these elements, in the same method. Most of those were relaxed by a learned potential and then loosely by DFT, which in a few left the potential's cell as it was.", "In our tests the cohesive energies of 22 transition metals missed by 0.4 eV per atom on average, and a compound carries its elements' errors in proportion.", "The states at the Fermi level are averaged over about 0.1 eV.", "A label such as La1 counts that element's sites, in the structure's order.", "The formation energy is relative to double hcp La, ferromagnetic fcc Co (lower in r²SCAN than its usual form) and tetragonal In.", "Our list of phases has no other structure of this formula, so none was compared.", "r²SCAN puts the magnetic metals Cr, Fe and Co too low in energy beside many of their compounds, so one that has been made can seem unstable, most of all where that element is among its competing phases. In our tests, the formation energies of CoSb, Co₂P, Zr₂Co, HfCo₂, FeGe, FeSi and Cr₃Si lay about 0.1 to 0.2 eV per atom above measured ones, but those of Pt's alloys with Cr or Fe (CrPt₃, FePt, FePt₃ and Fe₃Pt) lay about as far below."], "caution": "Some of these results are doubtful; see the notes after them.", "structure": {"cell": {"a": 8.236, "b": 12.392, "c": 4.96}, "sites": [["La", "2a", 0, 0, 0], ["La", "4g", 0.1199, 0.3116, 0], ["La", "4h", 0.1862, 0.5692, 0.5], ["Co", "2c", 0, 0.5, 0], ["In", "4h", 0.0836, 0.8324, 0.5]], "relaxed_in": "r²SCAN", "before_relaxation": {"source": "a calculated one from the Alexandria database", "space_group": "Pbam", "cell": {"a": 8.238, "b": 12.398, "c": 4.933}, "sites": [["La", "2a", 0, 0, 0], ["La", "4g", 0.1236, 0.3075, 0], ["La", "4h", 0.184, 0.5682, 0.5], ["Co", "2c", 0, 0.5, 0], ["In", "4h", 0.0827, 0.8326, 0.5]]}}, "values": {"formation_energy_eV_per_atom": -0.358, "energy_above_hull_meV_per_atom": 45, "cohesive_energy_eV_per_atom": 4.01, "band_gap_eV": 0.0, "states_at_fermi_level_per_eV_per_atom": 0.88, "unenhanced_sommerfeld_coefficient_mJ_per_K2_per_mol_of_atoms": 2.08, "density_g_per_cm3": 6.45, "volume_Å3_per_atom": 31.64, "magnetic_order": "antiferromagnetic", "kind_of_order_is_decided_in_this_method": true, "net_moment_μB_per_formula_unit": 0.0, "dimensions_of_bonding": 3, "is_polar": false, "nearest_neighbours_Å": {"La–Co": 2.53, "La–In": 3.31}, "neighbours": {"La1": "4 In at 3.31 Å and 8 La (4 at 3.68, 2 at 3.90 and 2 at 3.99 Å)", "La2": "1 Co at 2.53 Å, 4 In at 3.49 Å and 6 La at 3.83 to 4.08 Å", "La3": "2 Co at 3.04 Å (109° apart), 3 In (1 at 3.37 and 2 at 3.49 Å) and 5 La (1 at 3.51, 2 at 3.68 and 2 at 3.83 Å)", "Co": "6 La (2 at 2.53 and 4 at 3.04 Å, the nearest two 180° apart) [octahedron, uneven bonds, angles 71 to 109°]", "In": "9 La (2 at 3.31, 1 at 3.37 and 6 at 3.49 Å)"}, "lowest_mixture_of_other_formulas": [{"formula": "La8CoIn3", "space_group": "P6_3mc", "share_of_atoms": 0.833, "formation_energy_eV_per_atom": -0.41, "structure_is_by_analogy": true}, {"formula": "La5In3", "space_group": "I4/mcm", "share_of_atoms": 0.111, "formation_energy_eV_per_atom": -0.547, "structure_is_by_analogy": true}, {"formula": "Co", "share_of_atoms": 0.056}], "energy_above_that_mixture_meV_per_atom": 45}, "notes_on_the_results": {"notes": ["The relaxed crystal is itself among the listed phases, one from Alexandria.", "DFT often gives a metal weak moments that the real one lacks, so this one's may not be real."]}, "run_times": {"relaxation_and_ground_state": ["The learned potential PET-OMat, first guess at the structure, which DFT may not use (16 atoms): 8 s on 4 vCPUs (Intel Xeon).", "r²SCAN single point, 16 runs: from 18 s (16 atoms, 60 k-points, light settings) to 9.0 min (32 atoms, 40 k-points, spin-polarised, light settings) on 4 vCPUs (Intel Xeon), summing to 36 min.", "r²SCAN single point, 4 runs (spin-polarised, light settings): from 21 s to 32 s (both of those: 16 atoms, 60 k-points) on 16 vCPUs (AMD EPYC), summing to 1.8 min.", "r²SCAN relaxation, 3 runs (16 atoms, 96 k-points, spin-polarised): from 2.6 min (2 steps) to 14 min (7 steps) on 4 vCPUs (Intel Xeon), summing to 23 min.", "r²SCAN relaxation (16 atoms, 96 k-points, spin-polarised, 2 steps): 73 s on 16 vCPUs (AMD EPYC).", "r²SCAN single point with band energies (32 atoms, 96 k-points, bands at 72 k-points, spin-polarised): 3.1 min on 16 vCPUs (AMD EPYC).", "Together these used 5.6 vCPU-hours."]}}